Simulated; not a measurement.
{"formula": "Zn2VN3", "space_group": "Cmc2_1", "property": "point defect", "of": {"defect": "Al on Zn's site"}, "method": {"name": "HSE06 supercell at one k-point, with the atoms held where r²SCAN left them after a search in PBEsol, and corrected for its size", "program": "VASP 6.6.1, with our DFT code for the band gap and the permittivities, and pydefect 0.10.1 for the correction"}, "notes": ["Charges from +1 to −1 were calculated, in a supercell of 72 atoms whose images lie 9.5 Å apart. There, at one mean-value k-point, away from Γ, VASP relaxed eight defect structures with PBEsol, and then, with r²SCAN, the best at each charge that the defect held. A relaxation stops, often at its first step in the second functional, once it is predicted to gain under 4 meV more in the first or 8 meV in the second, and that gain is counted. One that runs out of steps may have up to 50 meV left. The size correction (after Kumagai and Oba) uses a static permittivity of 14.6 to 17.3 by axis.", "Only the nearest neighbours are listed, so longer bonds may be left out.", "The remaining notes are on the crystal's structure and ground state.", "The gap in r²SCAN is typically 20 to 30% too narrow, by our tests."], "caution": "Some of these results are doubtful; see the notes after them.", "structure": {"cell": {"a": 9.475, "b": 5.555, "c": 5.225}, "sites": [["Zn", "8b", 0.1665, 0.1642, 0], ["V", "4a", 0, 0.337, 0.4885], ["N", "4a", 0, 0.3548, 0.8453], ["N", "8b", 0.1524, 0.1803, 0.3869]], "relaxed_in": "r²SCAN", "starting_structure": "a calculated one from the Materials Project"}, "values": {"host_band_gap_eV": 2.35, "stable_charges": [1, 0], "further_charges_may_be_stable": true, "transition_levels": [{"charges": "+1/0", "above_valence_band_eV": 2.23, "below_conduction_band_eV": 0.12}]}, "ground_state": {"method": "r²SCAN", "program": "our DFT code", "energy_above_hull_meV_per_atom": 0, "magnetic_order": "none"}, "notes_on_the_results": {"notes": ["VASP then ran HSE06 on two of the defect's structures and on the perfect cell, with the atoms held. Those are the states that were stable in r²SCAN or might become so, and the hybrid hasn't tested any other charge. The valence-band top is the perfect cell's highest level, moved by r²SCAN's step from its k-point to the true top, and the gap of 2.3 eV is HSE06's by our DFT code.", "As the Fermi level rises through the gap, the defect's charge goes from +1 to 0. (+1/0) lies 2.23 eV above the valence-band top and 0.12 eV below the conduction-band bottom. No negative state was found to be stable in the gap.", "Counting from the valence-band top, the study from r²SCAN's energies, in the same gap, has (+1/0) shallow, about 0.042 eV from the conduction-band bottom by a hydrogen-like model.", "At a charge of +1, it has 4 N at 1.89 to 1.93 Å, where Zn had 4 N at 2.01 to 2.06 Å. At a charge of 0, with one unpaired electron and 52% of the atoms' spin on one V, it has 4 N at 1.89 to 1.92 Å, where Zn had 4 N at 2.01 to 2.06 Å.", "At a charge of 0, HSE06 leaves a force of 1.7 eV/Å, net of any in the perfect cell, on an atom, so that state might gain up to some tenths of an eV by relaxing.", "At a charge of −1 the extra electrons spread widely from each of the search's usual starting structures that settled in PBEsol, whose conduction band lies too low. So three distorted starting structures were relaxed again at a k-point where that band lies 0.26 eV higher. None gave a settled structure with those electrons localised in the gap. A DX centre isn't ruled out."], "on_the_method": {"known_error": "Twenty donors' levels were 0.13 eV from measured ones on average, but the eight deeper than 0.1 eV were 0.3 off and the worst 1.2."}}, "run_times": {"this_property": ["Our DFT code, r²SCAN single point (12 atoms, 72 k-points): 14 s on 4 vCPUs (Intel Xeon).", "Our DFT code, HSE06 single point with band energies (12 atoms, 5×5×5 k-mesh, bands at 5 k-points): 86 s on 16 vCPUs (AMD EPYC).", "Our DFT code, r²SCAN single point with band energies (12 atoms, 126 k-points, bands at 4 k-points): 11 s on 4 vCPUs (Intel Xeon 6975P-C).", "Our DFT code, r²SCAN DFPT Γ-point phonons, permittivity and Born charges with their ground state (12 atoms, 5×5×5 k-mesh, further k-points of its own for the field's response): 2.1 min on 4 vCPUs (Intel Xeon 6975P-C).", "pydefect, finite-size charge corrections, 11 runs: 2 to 3 s each on 4 vCPUs, summing to 26 s.", "Its runs, timed or not, include those on the perfect crystal, and the semilocal search for the defect's structures."]}}